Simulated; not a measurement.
{"material": "amorphous Pr₀.₇Ta₀.₃O₁.₈ on GaN", "family": "amorphous insulators on GaN and silicon carbide", "design": {"channel": "GaN", "host": "Pr", "guest": "Ta", "share": 0.3, "nitrogen": 0}, "what": "one periodic stack of amorphous Pr₀.₇Ta₀.₃O₁.₈ and GaN(0001), with two interfaces", "formula": "Ga120Pr25Ta11H18N120O74", "method": "Quenched from the melt with the learned potential PET-MAD, and partly relaxed in r²SCAN (our DFT code) with the channel's inner planes held. The barriers use this stack's line-up, HSE06 edges for the channel, and dielectric-dependent PBE0 edges for the vibrating glass. The channel is two mirrored halves, whose backs are capped with hydrogen and face each other across a gap.", "check_against_measurements": {"summary": "Barriers for holes were compared with 18 photoemission values from three groups, mostly of simple oxides on GaN. A change of insulator within one group's values was 0.63 eV off, against 1.03 eV for predicting no change, but among the metal oxides alone it was hardly better than predicting no change. Barriers for electrons failed the same check (1.6 eV off, no better than no change), and oxynitrides, the interface's own dipole and the other properties are unchecked.", "properties": {"barrier for holes": {"bar": "missed, with an error in a change of 0.63 eV, where 0.5 was allowed and predicting no change gives 1.03", "least_change_taken_as_resolved": "0.65 eV"}}, "failed": {"barrier for electrons": "an error in a change of 1.63 eV, against a bar of 0.50 and 1.60 for predicting no change"}}, "known_limit": "Against 12 measured cases on GaN and SiC, ten of this method's conduction edges were within about 0.8 eV, as often high as low. MgO's was about 3 eV too low, and that of an oxide of Al and Ti 1.5 eV too high. So a change in the barrier for electrons between insulators was no better than predicting none. Where our DFT code holds a lanthanide's 4f shell in the core, it uses pslibrary's PAW files with an added f projector. That projector was set by agreement with VASP, so a repeat in VASP isn't wholly independent.", "caveats": ["The learned potential treated Pr as La. DFT has Pr with its 4f shell in the core, so the edges leave out any 4f levels.", "By our own rule, a cell is partly crystallised if its cations' strongest Bragg peak is over half a perfect crystal's. Glassy ones have 0.15 to 0.4 of it, and some lie between.", "The hybrid's gaps of these glasses can miss those of real films by about 2 eV either way. Silica's is 9.9 eV against a measured 8.9 (Afanas'ev and Stesmans, 2000), and MgO's barriers on GaN are 2.3 eV for holes and 0.1 for electrons, against a measured 1.2 and 2.8 (Supardan and colleagues, 2019)."], "quench_ps": 13.8, "partly_crystallised": false, "strongest_bragg_peak_of_the_cations": 0.271, "barriers_ev": {"electrons": 1.392, "holes": 0.898}, "r2scan_gap_at_one_k_point_ev": 2.379, "largest_force_left_ev_angstrom": 0.137, "structure_from_learned_potential": {"lattice_angstrom": [[9.567, 5.524, 0.0], [-9.567, 5.524, 0.0], [0.0, 0.0, 46.895]], "sites_fractional": [["Ga", 0.0014, 0.5036, 0.5977], ["Ga", 0.1701, 0.836, 0.597], ["Ga", 0.9912, 0.9962, 0.6003], ["Ga", 0.1743, 0.342, 0.6001], ["Ga", 0.332, 0.6687, 0.5983], ["Ga", 0.3308, 0.1683, 0.5972], ["Ga", 0.5081, 0.5035, 0.6007], ["Ga", 0.6647, 0.8397, 0.5976], ["Ga", 0.4974, 0.0019, 0.5977], ["Ga", 0.6645, 0.3287, 0.5985], ["Ga", 0.8333, 0.6686, 0.5895], ["Ga", 0.8435, 0.1732, 0.5988], ["N", 0.1672, 0.669, 0.5836], ["N", 0.3325, 0.003, 0.5833], ["N", 0.1595, 0.1655, 0.5861], ["N", 0.3423, 0.506, 0.5855], ["N", 0.4968, 0.8348, 0.5846], ["N", 0.5007, 0.3349, 0.5852], ["N", 0.668, 0.6729, 0.5842], ["N", 0.8328, 0.0018, 0.5842], ["N", 0.6704, 0.1658, 0.5848], ["N", 0.831, 0.4994, 0.5842], ["N", 0.0019, 0.8365, 0.5848], ["N", 0.0079, 0.3415, 0.5847], ["Ga", 0.1672, 0.6668, 0.5425], ["Ga", 0.3339, 0.0008, 0.5423], ["Ga", 0.1652, 0.1668, 0.5438], ["Ga", 0.3343, 0.5005, 0.5436], ["Ga", 0.499, 0.8334, 0.5429], ["Ga", 0.5001, 0.3338, 0.5433], ["Ga", 0.6639, 0.667, 0.542], ["Ga", 0.8336, 0.0006, 0.543], ["Ga", 0.6674, 0.166, 0.5432], ["Ga", 0.8331, 0.4976, 0.5419], ["Ga", 0.0027, 0.8365, 0.5421], ["Ga", 0.0015, 0.334, 0.5432], ["N", 0.0, 0.5, 0.5293], ["N", 0.1667, 0.8333, 0.5293], ["N", 0.0, 0.0, 0.5293], ["N", 0.1667, 0.3333, 0.5293], ["N", 0.3333, 0.6667, 0.5293], ["N", 0.3333, 0.1667, 0.5293], ["N", 0.5, 0.5, 0.5293], ["N", 0.6667, 0.8333, 0.5293], ["N", 0.5, 0.0, 0.5293], ["N", 0.6667, 0.3333, 0.5293], ["N", 0.8333, 0.6667, 0.5293], ["N", 0.8333, 0.1667, 0.5293], ["Ga", 0.0, 0.5, 0.4875], ["Ga", 0.1667, 0.8333, 0.4875], ["Ga", 0.0, 0.0, 0.4875], ["Ga", 0.1667, 0.3333, 0.4875], ["Ga", 0.3333, 0.6667, 0.4875], ["Ga", 0.3333, 0.1667, 0.4875], ["Ga", 0.5, 0.5, 0.4875], ["Ga", 0.6667, 0.8333, 0.4875], ["Ga", 0.5, 0.0, 0.4875], ["Ga", 0.6667, 0.3333, 0.4875], ["Ga", 0.8333, 0.6667, 0.4875], ["Ga", 0.8333, 0.1667, 0.4875], ["N", 0.1667, 0.6667, 0.4739], ["N", 0.3333, 1.0, 0.4739], ["N", 0.1667, 0.1667, 0.4739], ["N", 0.3333, 0.5, 0.4739], ["N", 0.5, 0.8333, 0.4739], ["N", 0.5, 0.3333, 0.4739], ["N", 0.6667, 0.6667, 0.4739], ["N", 0.8333, 1.0, 0.4739], ["N", 0.6667, 0.1667, 0.4739], ["N", 0.8333, 0.5, 0.4739], ["N", 0.0, 0.8333, 0.4739], ["N", 1.0, 0.3333, 0.4739], ["Ga", 0.1667, 0.6667, 0.4322], ["Ga", 0.3333, 1.0, 0.4322], ["Ga", 0.1667, 0.1667, 0.4322], ["Ga", 0.3333, 0.5, 0.4322], ["Ga", 0.5, 0.8333, 0.4322], ["Ga", 0.5, 0.3333, 0.4322], ["Ga", 0.6667, 0.6667, 0.4322], ["Ga", 0.8333, 1.0, 0.4322], ["Ga", 0.6667, 0.1667, 0.4322], ["Ga", 0.8333, 0.5, 0.4322], ["Ga", 0.0, 0.8333, 0.4322], ["Ga", 1.0, 0.3333, 0.4322], ["N", 0.0, 0.5, 0.4185], ["N", 0.1667, 0.8333, 0.4185], ["N", 0.0, 0.0, 0.4185], ["N", 0.1667, 0.3333, 0.4185], ["N", 0.3333, 0.6667, 0.4185], ["N", 0.3333, 0.1667, 0.4185], ["N", 0.5, 0.5, 0.4185], ["N", 0.6667, 0.8333, 0.4185], ["N", 0.5, 0.0, 0.4185], ["N", 0.6667, 0.3333, 0.4185], ["N", 0.8333, 0.6667, 0.4185], ["N", 0.8333, 0.1667, 0.4185], ["Ga", 0.0, 0.5, 0.3768], ["Ga", 0.1667, 0.8333, 0.3768], ["Ga", 0.0, 0.0, 0.3768], ["Ga", 0.1667, 0.3333, 0.3768], ["Ga", 0.3333, 0.6667, 0.3768], ["Ga", 0.3333, 0.1667, 0.3768], ["Ga", 0.5, 0.5, 0.3768], ["Ga", 0.6667, 0.8333, 0.3768], ["Ga", 0.5, 0.0, 0.3768], ["Ga", 0.6667, 0.3333, 0.3768], ["Ga", 0.8333, 0.6667, 0.3768], ["Ga", 0.8333, 0.1667, 0.3768], ["N", 0.1667, 0.6667, 0.3631], ["N", 0.3333, 1.0, 0.3631], ["N", 0.1667, 0.1667, 0.3631], ["N", 0.3333, 0.5, 0.3631], ["N", 0.5, 0.8333, 0.3631], ["N", 0.5, 0.3333, 0.3631], ["N", 0.6667, 0.6667, 0.3631], ["N", 0.8333, 1.0, 0.3631], ["N", 0.6667, 0.1667, 0.3631], ["N", 0.8333, 0.5, 0.3631], ["N", 0.0, 0.8333, 0.3631], ["N", 1.0, 0.3333, 0.3631], ["H", 0.3333, 1.0, 0.3414], ["H", 0.1667, 0.1667, 0.3414], ["H", 0.3333, 0.5, 0.3414], ["H", 0.5, 0.8333, 0.3414], ["H", 0.6667, 0.6667, 0.3414], ["H", 0.6667, 0.1667, 0.3414], ["H", 0.8333, 0.5, 0.3414], ["H", 0.0, 0.8333, 0.3414], ["H", 1.0, 0.3333, 0.3414], ["Ga", 0.0019, 0.4983, 0.0081], ["Ga", 0.1608, 0.825, 0.0016], ["Ga", 0.0059, 0.9967, 0.9976], ["Ga", 0.1711, 0.3255, 0.9996], ["Ga", 0.3195, 0.6495, 0.9994], ["Ga", 0.3409, 0.1606, 0.9999], ["Ga", 0.4966, 0.4955, 0.9977], ["Ga", 0.6647, 0.8281, 0.0001], ["Ga", 0.4878, 0.9785, 0.9995], ["Ga", 0.665, 0.3301, 0.9979], ["Ga", 0.8337, 0.6658, 0.0082], ["Ga", 0.8294, 0.1607, 0.9966], ["N", 0.166, 0.6635, 0.016], ["N", 0.3283, 0.9886, 0.0141], ["N", 0.1701, 0.1592, 0.0133], ["N", 0.3318, 0.4917, 0.014], ["N", 0.4929, 0.8167, 0.0139], ["N", 0.5036, 0.3339, 0.0132], ["N", 0.6643, 0.6608, 0.0138], ["N", 0.8364, 0.9985, 0.0118], ["N", 0.6605, 0.158, 0.0112], ["N", 0.8323, 0.496, 0.0139], ["N", 0.9984, 0.8325, 0.0154], ["N", 0.9986, 0.3277, 0.0122], ["Ga", 0.1692, 0.6684, 0.0571], ["Ga", 0.3335, 0.9994, 0.0555], ["Ga", 0.1674, 0.1653, 0.0549], ["Ga", 0.3336, 0.4992, 0.0552], ["Ga", 0.4988, 0.8313, 0.0552], ["Ga", 0.5003, 0.334, 0.0548], ["Ga", 0.6636, 0.6658, 0.0561], ["Ga", 0.8344, 0.0001, 0.0542], ["Ga", 0.6657, 0.165, 0.054], ["Ga", 0.8313, 0.4977, 0.0571], ["Ga", 0.0017, 0.836, 0.0568], ["Ga", 0.9999, 0.3298, 0.0556], ["N", 0.0, 0.5, 0.069], ["N", 0.1667, 0.8333, 0.069], ["N", 0.0, 0.0, 0.069], ["N", 0.1667, 0.3333, 0.069], ["N", 0.3333, 0.6667, 0.069], ["N", 0.3333, 0.1667, 0.069], ["N", 0.5, 0.5, 0.069], ["N", 0.6667, 0.8333, 0.069], ["N", 0.5, 0.0, 0.069], ["N", 0.6667, 0.3333, 0.069], ["N", 0.8333, 0.6667, 0.069], ["N", 0.8333, 0.1667, 0.069], ["Ga", 0.0, 0.5, 0.1108], ["Ga", 0.1667, 0.8333, 0.1108], ["Ga", 0.0, 0.0, 0.1108], ["Ga", 0.1667, 0.3333, 0.1108], ["Ga", 0.3333, 0.6667, 0.1108], ["Ga", 0.3333, 0.1667, 0.1108], ["Ga", 0.5, 0.5, 0.1108], ["Ga", 0.6667, 0.8333, 0.1108], ["Ga", 0.5, 0.0, 0.1108], ["Ga", 0.6667, 0.3333, 0.1108], ["Ga", 0.8333, 0.6667, 0.1108], ["Ga", 0.8333, 0.1667, 0.1108], ["N", 0.1667, 0.6667, 0.1244], ["N", 0.3333, 1.0, 0.1244], ["N", 0.1667, 0.1667, 0.1244], ["N", 0.3333, 0.5, 0.1244], ["N", 0.5, 0.8333, 0.1244], ["N", 0.5, 0.3333, 0.1244], ["N", 0.6667, 0.6667, 0.1244], ["N", 0.8333, 1.0, 0.1244], ["N", 0.6667, 0.1667, 0.1244], ["N", 0.8333, 0.5, 0.1244], ["N", 0.0, 0.8333, 0.1244], ["N", 1.0, 0.3333, 0.1244], ["Ga", 0.1667, 0.6667, 0.1661], ["Ga", 0.3333, 1.0, 0.1661], ["Ga", 0.1667, 0.1667, 0.1661], ["Ga", 0.3333, 0.5, 0.1661], ["Ga", 0.5, 0.8333, 0.1661], ["Ga", 0.5, 0.3333, 0.1661], ["Ga", 0.6667, 0.6667, 0.1661], ["Ga", 0.8333, 1.0, 0.1661], ["Ga", 0.6667, 0.1667, 0.1661], ["Ga", 0.8333, 0.5, 0.1661], ["Ga", 0.0, 0.8333, 0.1661], ["Ga", 1.0, 0.3333, 0.1661], ["N", 0.0, 0.5, 0.1798], ["N", 0.1667, 0.8333, 0.1798], ["N", 0.0, 0.0, 0.1798], ["N", 0.1667, 0.3333, 0.1798], ["N", 0.3333, 0.6667, 0.1798], ["N", 0.3333, 0.1667, 0.1798], ["N", 0.5, 0.5, 0.1798], ["N", 0.6667, 0.8333, 0.1798], ["N", 0.5, 0.0, 0.1798], ["N", 0.6667, 0.3333, 0.1798], ["N", 0.8333, 0.6667, 0.1798], ["N", 0.8333, 0.1667, 0.1798], ["Ga", 0.0, 0.5, 0.2215], ["Ga", 0.1667, 0.8333, 0.2215], ["Ga", 0.0, 0.0, 0.2215], ["Ga", 0.1667, 0.3333, 0.2215], ["Ga", 0.3333, 0.6667, 0.2215], ["Ga", 0.3333, 0.1667, 0.2215], ["Ga", 0.5, 0.5, 0.2215], ["Ga", 0.6667, 0.8333, 0.2215], ["Ga", 0.5, 0.0, 0.2215], ["Ga", 0.6667, 0.3333, 0.2215], ["Ga", 0.8333, 0.6667, 0.2215], ["Ga", 0.8333, 0.1667, 0.2215], ["N", 0.1667, 0.6667, 0.2352], ["N", 0.3333, 1.0, 0.2352], ["N", 0.1667, 0.1667, 0.2352], ["N", 0.3333, 0.5, 0.2352], ["N", 0.5, 0.8333, 0.2352], ["N", 0.5, 0.3333, 0.2352], ["N", 0.6667, 0.6667, 0.2352], ["N", 0.8333, 1.0, 0.2352], ["N", 0.6667, 0.1667, 0.2352], ["N", 0.8333, 0.5, 0.2352], ["N", 0.0, 0.8333, 0.2352], ["N", 1.0, 0.3333, 0.2352], ["H", 0.3333, 1.0, 0.2569], ["H", 0.1667, 0.1667, 0.2569], ["H", 0.3333, 0.5, 0.2569], ["H", 0.5, 0.8333, 0.2569], ["H", 0.6667, 0.6667, 0.2569], ["H", 0.6667, 0.1667, 0.2569], ["H", 0.8333, 0.5, 0.2569], ["H", 0.0, 0.8333, 0.2569], ["H", 1.0, 0.3333, 0.2569], ["O", 0.8623, 0.9641, 0.8537], ["O", 0.4175, 0.8482, 0.7753], ["O", 0.2749, 0.3884, 0.8972], ["Pr", 0.5029, 0.3994, 0.7976], ["Ta", 0.1536, 0.6626, 0.6606], ["Ta", 0.6714, 0.672, 0.725], ["O", 0.4271, 0.6253, 0.7313], ["O", 0.7506, 0.347, 0.6988], ["Pr", 0.2342, 0.173, 0.9315], ["Pr", 0.8965, 0.6501, 0.7835], ["Ta", 0.7784, 0.8793, 0.6665], ["O", 0.9165, 0.4506, 0.7764], ["O", 0.6565, 0.2561, 0.842], ["O", 0.9115, 0.2902, 0.8299], ["O", 0.6525, 0.8528, 0.6368], ["O", 0.0491, 0.6358, 0.9118], ["O", 0.4997, 0.515, 0.9588], ["O", 0.0012, 0.5393, 0.6361], ["O", 0.6963, 0.357, 0.9591], ["Pr", 0.0567, 0.8427, 0.7106], ["Pr", 0.4549, 0.7138, 0.936], ["O", 0.2198, 0.4487, 0.8444], ["O", 0.1875, 0.0388, 0.6826], ["Pr", 0.1188, 0.4807, 0.8027], ["Pr", 0.9786, 0.4743, 0.7244], ["Pr", 0.2225, 0.0662, 0.7721], ["O", 0.6872, 0.3274, 0.637], ["O", 0.1611, 0.2981, 0.9611], ["O", 0.7145, 0.8446, 0.7478], ["O", 0.7525, 0.4703, 0.8808], ["O", 0.1662, 0.9274, 0.9083], ["O", 0.6256, 0.9545, 0.9098], ["Pr", 0.7299, 0.6463, 0.8579], ["Pr", 0.836, 0.9659, 0.9311], ["Pr", 0.0418, 0.3718, 0.9348], ["O", 0.88, 0.187, 0.6368], ["O", 0.8155, 0.8436, 0.7995], ["O", 0.3048, 0.6626, 0.6379], ["Pr", 0.4046, 0.55, 0.6695], ["Pr", 0.1661, 0.7354, 0.8678], ["O", 0.4641, 0.9297, 0.9614], ["O", 0.5592, 0.6163, 0.8947], ["O", 0.2558, 0.596, 0.9622], ["O", 0.9439, 0.9563, 0.6395], ["O", 0.2698, 0.3599, 0.7038], ["Ta", 0.3253, 0.0164, 0.66], ["O", 0.0196, 0.167, 0.9108], ["O", 0.0264, 0.9776, 0.9584], ["O", 0.3507, 0.3005, 0.7546], ["Pr", 0.0407, 0.2253, 0.8634], ["O", 0.475, 0.2318, 0.9068], ["O", 0.0139, 0.997, 0.7435], ["O", 0.1155, 0.6995, 0.7415], ["O", 0.1251, 0.4082, 0.7499], ["Ta", 0.0359, 0.778, 0.9302], ["O", 0.5613, 0.5309, 0.6385], ["Pr", 0.3476, 0.8111, 0.7282], ["O", 0.5979, 0.2939, 0.7681], ["O", 0.0283, 0.0934, 0.7983], ["O", 0.4779, 0.0141, 0.6366], ["Ta", 0.3018, 0.4376, 0.7419], ["Ta", 0.9996, 0.9449, 0.8303], ["O", 0.827, 0.1205, 0.7657], ["O", 0.5346, 0.6761, 0.8384], ["Pr", 0.4216, 0.1787, 0.8612], ["O", 0.7183, 0.5413, 0.815], ["O", 0.3454, 0.5027, 0.7848], ["O", 0.8354, 0.1711, 0.9569], ["Ta", 0.3818, 0.5199, 0.8691], ["Ta", 0.8361, 0.3845, 0.859], ["O", 0.5859, 0.5032, 0.7022], ["O", 0.3143, 0.0063, 0.7372], ["O", 0.3945, 0.9396, 0.8547], ["O", 0.9919, 0.6288, 0.6855], ["Pr", 0.5879, 0.8838, 0.8644], ["O", 0.2611, 0.8389, 0.6843], ["O", 0.5838, 0.9578, 0.8166], ["O", 0.8492, 0.7305, 0.9231], ["O", 0.8455, 0.0446, 0.6861], ["O", 0.3612, 0.6817, 0.8825], ["O", 0.1819, 0.8388, 0.6365], ["O", 0.1623, 0.0916, 0.8473], ["O", 0.4748, 0.1108, 0.6863], ["Pr", 0.5479, 0.7313, 0.7882], ["O", 0.3819, 0.1562, 0.9624], ["O", 0.0759, 0.8729, 0.8003], ["O", 0.9074, 0.3229, 0.8882], ["O", 0.8362, 0.7603, 0.6842], ["Pr", 0.7607, 0.5187, 0.6653], ["O", 0.6028, 0.5743, 0.7608], ["Ta", 0.8823, 0.9901, 0.7695], ["Pr", 0.7286, 0.2215, 0.7939], ["Pr", 0.6972, 0.1566, 0.6642], ["O", 0.0824, 0.7508, 0.9669], ["O", 0.4562, 0.406, 0.8506], ["Pr", 0.6345, 0.4826, 0.9271], ["O", 0.6638, 0.8188, 0.9614], ["O", 0.3108, 0.1481, 0.636], ["O", 0.2445, 0.7293, 0.819], ["O", 0.2174, 0.3634, 0.6385], ["O", 0.1951, 0.5703, 0.6899], ["O", 0.9818, 0.546, 0.8421], ["O", 0.6143, 0.7631, 0.6921], ["Pr", 0.5795, 0.127, 0.9371], ["Pr", 0.0963, 0.181, 0.6671], ["O", 0.8404, 0.6765, 0.7353], ["Ta", 0.3948, 0.9139, 0.8121], ["Pr", 0.5147, 0.2684, 0.7228], ["O", 0.395, 0.0826, 0.8067], ["O", 0.9768, 0.7921, 0.8526]]}, "structure_after_r2scan": {"lattice_angstrom": [[9.567, 5.524, 0.0], [-9.567, 5.524, 0.0], [0.0, 0.0, 46.895]], "sites_fractional": [["Ga", 0.0021, 0.5043, 0.5977], ["Ga", 0.1698, 0.8375, 0.5973], ["Ga", 0.9939, 0.0028, 0.5991], ["Ga", 0.1747, 0.3445, 0.6004], ["Ga", 0.3313, 0.671, 0.6], ["Ga", 0.3317, 0.1705, 0.5973], ["Ga", 0.5064, 0.5049, 0.6017], ["Ga", 0.6643, 0.8415, 0.5966], ["Ga", 0.4972, 0.0042, 0.5989], ["Ga", 0.6659, 0.3332, 0.5999], ["Ga", 0.8344, 0.6705, 0.5908], ["Ga", 0.842, 0.1747, 0.5998], ["N", 0.1678, 0.6711, 0.5839], ["N", 0.3327, 0.0043, 0.5836], ["N", 0.1626, 0.1702, 0.5855], ["N", 0.3422, 0.5092, 0.5859], ["N", 0.495, 0.8366, 0.5849], ["N", 0.5018, 0.338, 0.5855], ["N", 0.6679, 0.6731, 0.5847], ["N", 0.8323, 0.0049, 0.5838], ["N", 0.6694, 0.1691, 0.5856], ["N", 0.8322, 0.5014, 0.5844], ["N", 0.0021, 0.839, 0.5849], ["N", 0.0074, 0.3415, 0.5848], ["Ga", 0.1676, 0.667, 0.5429], ["Ga", 0.3341, 0.0009, 0.5427], ["Ga", 0.1659, 0.1678, 0.5437], ["Ga", 0.3345, 0.5013, 0.5441], ["Ga", 0.4979, 0.8336, 0.5433], ["Ga", 0.5006, 0.3344, 0.5438], ["Ga", 0.6642, 0.6668, 0.5425], ["Ga", 0.8334, 0.0014, 0.5429], ["Ga", 0.6672, 0.1665, 0.5439], ["Ga", 0.833, 0.4978, 0.5424], ["Ga", 0.0025, 0.8363, 0.5423], ["Ga", 0.0014, 0.3338, 0.5435], ["N", 0.0, 0.5, 0.5293], ["N", 0.1667, 0.8333, 0.5293], ["N", 0.0, 0.0, 0.5293], ["N", 0.1667, 0.3333, 0.5293], ["N", 0.3333, 0.6667, 0.5293], ["N", 0.3333, 0.1667, 0.5293], ["N", 0.5, 0.5, 0.5293], ["N", 0.6667, 0.8333, 0.5293], ["N", 0.5, 0.0, 0.5293], ["N", 0.6667, 0.3333, 0.5293], ["N", 0.8333, 0.6667, 0.5293], ["N", 0.8333, 0.1667, 0.5293], ["Ga", 0.0, 0.5, 0.4875], ["Ga", 0.1667, 0.8333, 0.4875], ["Ga", 0.0, 0.0, 0.4875], ["Ga", 0.1667, 0.3333, 0.4875], ["Ga", 0.3333, 0.6667, 0.4875], ["Ga", 0.3333, 0.1667, 0.4875], ["Ga", 0.5, 0.5, 0.4875], ["Ga", 0.6667, 0.8333, 0.4875], ["Ga", 0.5, 0.0, 0.4875], ["Ga", 0.6667, 0.3333, 0.4875], ["Ga", 0.8333, 0.6667, 0.4875], ["Ga", 0.8333, 0.1667, 0.4875], ["N", 0.1667, 0.6667, 0.4739], ["N", 0.3333, 1.0, 0.4739], ["N", 0.1667, 0.1667, 0.4739], ["N", 0.3333, 0.5, 0.4739], ["N", 0.5, 0.8333, 0.4739], ["N", 0.5, 0.3333, 0.4739], ["N", 0.6667, 0.6667, 0.4739], ["N", 0.8333, 1.0, 0.4739], ["N", 0.6667, 0.1667, 0.4739], ["N", 0.8333, 0.5, 0.4739], ["N", 0.0, 0.8333, 0.4739], ["N", 1.0, 0.3333, 0.4739], ["Ga", 0.1667, 0.6667, 0.4322], ["Ga", 0.3333, 1.0, 0.4322], ["Ga", 0.1667, 0.1667, 0.4322], ["Ga", 0.3333, 0.5, 0.4322], ["Ga", 0.5, 0.8333, 0.4322], ["Ga", 0.5, 0.3333, 0.4322], ["Ga", 0.6667, 0.6667, 0.4322], ["Ga", 0.8333, 1.0, 0.4322], ["Ga", 0.6667, 0.1667, 0.4322], ["Ga", 0.8333, 0.5, 0.4322], ["Ga", 0.0, 0.8333, 0.4322], ["Ga", 1.0, 0.3333, 0.4322], ["N", 0.0, 0.5, 0.4185], ["N", 0.1667, 0.8333, 0.4185], ["N", 0.0, 0.0, 0.4185], ["N", 0.1667, 0.3333, 0.4185], ["N", 0.3333, 0.6667, 0.4185], ["N", 0.3333, 0.1667, 0.4185], ["N", 0.5, 0.5, 0.4185], ["N", 0.6667, 0.8333, 0.4185], ["N", 0.5, 0.0, 0.4185], ["N", 0.6667, 0.3333, 0.4185], ["N", 0.8333, 0.6667, 0.4185], ["N", 0.8333, 0.1667, 0.4185], ["Ga", 0.0, 0.5, 0.3768], ["Ga", 0.1667, 0.8333, 0.3768], ["Ga", 0.0, 0.0, 0.3768], ["Ga", 0.1667, 0.3333, 0.3768], ["Ga", 0.3333, 0.6667, 0.3768], ["Ga", 0.3333, 0.1667, 0.3768], ["Ga", 0.5, 0.5, 0.3768], ["Ga", 0.6667, 0.8333, 0.3768], ["Ga", 0.5, 0.0, 0.3768], ["Ga", 0.6667, 0.3333, 0.3768], ["Ga", 0.8333, 0.6667, 0.3768], ["Ga", 0.8333, 0.1667, 0.3768], ["N", 0.1667, 0.6667, 0.3631], ["N", 0.3333, 1.0, 0.3631], ["N", 0.1667, 0.1667, 0.3631], ["N", 0.3333, 0.5, 0.3631], ["N", 0.5, 0.8333, 0.3631], ["N", 0.5, 0.3333, 0.3631], ["N", 0.6667, 0.6667, 0.3631], ["N", 0.8333, 1.0, 0.3631], ["N", 0.6667, 0.1667, 0.3631], ["N", 0.8333, 0.5, 0.3631], ["N", 0.0, 0.8333, 0.3631], ["N", 1.0, 0.3333, 0.3631], ["H", 0.3333, 1.0, 0.3414], ["H", 0.1667, 0.1667, 0.3414], ["H", 0.3333, 0.5, 0.3414], ["H", 0.5, 0.8333, 0.3414], ["H", 0.6667, 0.6667, 0.3414], ["H", 0.6667, 0.1667, 0.3414], ["H", 0.8333, 0.5, 0.3414], ["H", 0.0, 0.8333, 0.3414], ["H", 1.0, 0.3333, 0.3414], ["Ga", 0.0025, 0.501, 0.0062], ["Ga", 0.1564, 0.8227, 0.0017], ["Ga", 0.005, 0.9968, 0.9975], ["Ga", 0.1709, 0.3256, 0.9992], ["Ga", 0.3204, 0.6502, 0.9987], ["Ga", 0.339, 0.1602, 0.9998], ["Ga", 0.4972, 0.4978, 0.9976], ["Ga", 0.6661, 0.8292, 0.9996], ["Ga", 0.4867, 0.9778, 0.9992], ["Ga", 0.6636, 0.3305, 0.9979], ["Ga", 0.8394, 0.668, 0.0057], ["Ga", 0.8299, 0.1631, 0.996], ["N", 0.1672, 0.6642, 0.0158], ["N", 0.3265, 0.987, 0.014], ["N", 0.1693, 0.1593, 0.0134], ["N", 0.3314, 0.4925, 0.0139], ["N", 0.4935, 0.8169, 0.0137], ["N", 0.502, 0.3342, 0.0132], ["N", 0.6683, 0.6623, 0.0133], ["N", 0.8371, 0.0007, 0.0117], ["N", 0.6598, 0.1583, 0.0112], ["N", 0.8323, 0.496, 0.0138], ["N", 0.9989, 0.8357, 0.0161], ["N", 0.9991, 0.3299, 0.012], ["Ga", 0.169, 0.6681, 0.0567], ["Ga", 0.333, 0.9989, 0.0552], ["Ga", 0.1671, 0.1651, 0.0547], ["Ga", 0.3334, 0.4992, 0.0549], ["Ga", 0.4988, 0.831, 0.0549], ["Ga", 0.5, 0.3341, 0.0546], ["Ga", 0.6649, 0.6659, 0.0553], ["Ga", 0.8347, 0.0005, 0.0539], ["Ga", 0.6655, 0.1649, 0.0537], ["Ga", 0.8315, 0.4982, 0.0564], ["Ga", 0.001, 0.8358, 0.0567], ["Ga", 0.9999, 0.3306, 0.055], ["N", 0.0, 0.5, 0.069], ["N", 0.1667, 0.8333, 0.069], ["N", 0.0, 0.0, 0.069], ["N", 0.1667, 0.3333, 0.069], ["N", 0.3333, 0.6667, 0.069], ["N", 0.3333, 0.1667, 0.069], ["N", 0.5, 0.5, 0.069], ["N", 0.6667, 0.8333, 0.069], ["N", 0.5, 0.0, 0.069], ["N", 0.6667, 0.3333, 0.069], ["N", 0.8333, 0.6667, 0.069], ["N", 0.8333, 0.1667, 0.069], ["Ga", 0.0, 0.5, 0.1108], ["Ga", 0.1667, 0.8333, 0.1108], ["Ga", 0.0, 0.0, 0.1108], ["Ga", 0.1667, 0.3333, 0.1108], ["Ga", 0.3333, 0.6667, 0.1108], ["Ga", 0.3333, 0.1667, 0.1108], ["Ga", 0.5, 0.5, 0.1108], ["Ga", 0.6667, 0.8333, 0.1108], ["Ga", 0.5, 0.0, 0.1108], ["Ga", 0.6667, 0.3333, 0.1108], ["Ga", 0.8333, 0.6667, 0.1108], ["Ga", 0.8333, 0.1667, 0.1108], ["N", 0.1667, 0.6667, 0.1244], ["N", 0.3333, 1.0, 0.1244], ["N", 0.1667, 0.1667, 0.1244], ["N", 0.3333, 0.5, 0.1244], ["N", 0.5, 0.8333, 0.1244], ["N", 0.5, 0.3333, 0.1244], ["N", 0.6667, 0.6667, 0.1244], ["N", 0.8333, 1.0, 0.1244], ["N", 0.6667, 0.1667, 0.1244], ["N", 0.8333, 0.5, 0.1244], ["N", 0.0, 0.8333, 0.1244], ["N", 1.0, 0.3333, 0.1244], ["Ga", 0.1667, 0.6667, 0.1661], ["Ga", 0.3333, 1.0, 0.1661], ["Ga", 0.1667, 0.1667, 0.1661], ["Ga", 0.3333, 0.5, 0.1661], ["Ga", 0.5, 0.8333, 0.1661], ["Ga", 0.5, 0.3333, 0.1661], ["Ga", 0.6667, 0.6667, 0.1661], ["Ga", 0.8333, 1.0, 0.1661], ["Ga", 0.6667, 0.1667, 0.1661], ["Ga", 0.8333, 0.5, 0.1661], ["Ga", 0.0, 0.8333, 0.1661], ["Ga", 1.0, 0.3333, 0.1661], ["N", 0.0, 0.5, 0.1798], ["N", 0.1667, 0.8333, 0.1798], ["N", 0.0, 0.0, 0.1798], ["N", 0.1667, 0.3333, 0.1798], ["N", 0.3333, 0.6667, 0.1798], ["N", 0.3333, 0.1667, 0.1798], ["N", 0.5, 0.5, 0.1798], ["N", 0.6667, 0.8333, 0.1798], ["N", 0.5, 0.0, 0.1798], ["N", 0.6667, 0.3333, 0.1798], ["N", 0.8333, 0.6667, 0.1798], ["N", 0.8333, 0.1667, 0.1798], ["Ga", 0.0, 0.5, 0.2215], ["Ga", 0.1667, 0.8333, 0.2215], ["Ga", 0.0, 0.0, 0.2215], ["Ga", 0.1667, 0.3333, 0.2215], ["Ga", 0.3333, 0.6667, 0.2215], ["Ga", 0.3333, 0.1667, 0.2215], ["Ga", 0.5, 0.5, 0.2215], ["Ga", 0.6667, 0.8333, 0.2215], ["Ga", 0.5, 0.0, 0.2215], ["Ga", 0.6667, 0.3333, 0.2215], ["Ga", 0.8333, 0.6667, 0.2215], ["Ga", 0.8333, 0.1667, 0.2215], ["N", 0.1667, 0.6667, 0.2352], ["N", 0.3333, 1.0, 0.2352], ["N", 0.1667, 0.1667, 0.2352], ["N", 0.3333, 0.5, 0.2352], ["N", 0.5, 0.8333, 0.2352], ["N", 0.5, 0.3333, 0.2352], ["N", 0.6667, 0.6667, 0.2352], ["N", 0.8333, 1.0, 0.2352], ["N", 0.6667, 0.1667, 0.2352], ["N", 0.8333, 0.5, 0.2352], ["N", 0.0, 0.8333, 0.2352], ["N", 1.0, 0.3333, 0.2352], ["H", 0.3333, 1.0, 0.2569], ["H", 0.1667, 0.1667, 0.2569], ["H", 0.3333, 0.5, 0.2569], ["H", 0.5, 0.8333, 0.2569], ["H", 0.6667, 0.6667, 0.2569], ["H", 0.6667, 0.1667, 0.2569], ["H", 0.8333, 0.5, 0.2569], ["H", 0.0, 0.8333, 0.2569], ["H", 1.0, 0.3333, 0.2569], ["O", 0.8479, 0.9854, 0.8536], ["O", 0.3883, 0.8412, 0.777], ["O", 0.2547, 0.417, 0.8988], ["Pr", 0.4834, 0.403, 0.7979], ["Ta", 0.1442, 0.6647, 0.6615], ["Ta", 0.6325, 0.6667, 0.727], ["O", 0.4179, 0.6253, 0.7317], ["O", 0.7331, 0.3433, 0.7023], ["Pr", 0.2271, 0.1645, 0.9304], ["Pr", 0.8596, 0.6574, 0.7795], ["Ta", 0.781, 0.8828, 0.6636], ["O", 0.9003, 0.4673, 0.7766], ["O", 0.6538, 0.2548, 0.8436], ["O", 0.9134, 0.313, 0.8298], ["O", 0.6505, 0.8549, 0.6354], ["O", 0.0451, 0.647, 0.9136], ["O", 0.498, 0.5245, 0.9591], ["O", 0.0089, 0.537, 0.6358], ["O", 0.6868, 0.3557, 0.9592], ["Pr", 0.034, 0.8433, 0.7072], ["Pr", 0.4608, 0.7182, 0.935], ["O", 0.2154, 0.4626, 0.8438], ["O", 0.1841, 0.0512, 0.6826], ["Pr", 0.1091, 0.5085, 0.8043], ["Pr", 0.9597, 0.4795, 0.7256], ["Pr", 0.1939, 0.0572, 0.7726], ["O", 0.6849, 0.3393, 0.6386], ["O", 0.1613, 0.2917, 0.9612], ["O", 0.6899, 0.845, 0.7489], ["O", 0.7354, 0.4667, 0.8816], ["O", 0.1516, 0.9286, 0.91], ["O", 0.6266, 0.9672, 0.91], ["Pr", 0.7133, 0.6411, 0.8576], ["Pr", 0.8335, 0.9847, 0.9302], ["Pr", 0.0659, 0.3863, 0.9323], ["O", 0.8713, 0.1927, 0.6379], ["O", 0.7922, 0.8515, 0.8007], ["O", 0.3043, 0.6682, 0.6397], ["Pr", 0.3862, 0.5449, 0.6708], ["Pr", 0.1552, 0.7618, 0.8702], ["O", 0.4599, 0.9298, 0.9614], ["O", 0.5473, 0.613, 0.8959], ["O", 0.2564, 0.5987, 0.9615], ["O", 0.951, 0.9842, 0.6375], ["O", 0.2384, 0.3601, 0.7055], ["Ta", 0.318, 0.0196, 0.6608], ["O", 0.026, 0.1718, 0.9095], ["O", 0.0213, 0.9686, 0.9582], ["O", 0.3223, 0.2965, 0.7563], ["Pr", 0.0389, 0.2382, 0.8621], ["O", 0.4627, 0.2348, 0.9076], ["O", 0.986, 0.9776, 0.7443], ["O", 0.0819, 0.7109, 0.7422], ["O", 0.1117, 0.427, 0.7523], ["Ta", 0.0188, 0.7804, 0.9328], ["O", 0.5472, 0.5289, 0.64], ["Pr", 0.312, 0.8043, 0.7302], ["O", 0.5789, 0.2938, 0.7698], ["O", 0.0117, 0.0955, 0.7975], ["O", 0.4773, 0.0182, 0.6377], ["Ta", 0.2803, 0.4386, 0.7435], ["Ta", 0.979, 0.95, 0.8313], ["O", 0.8088, 0.1261, 0.7654], ["O", 0.5278, 0.6896, 0.8403], ["Pr", 0.4287, 0.1974, 0.8603], ["O", 0.7073, 0.5356, 0.8159], ["O", 0.3343, 0.5124, 0.7854], ["O", 0.8356, 0.1749, 0.9565], ["Ta", 0.3727, 0.5383, 0.8692], ["Ta", 0.8349, 0.3932, 0.8605], ["O", 0.546, 0.4877, 0.7056], ["O", 0.3042, 0.0118, 0.7379], ["O", 0.3911, 0.9589, 0.8557], ["O", 0.9765, 0.6209, 0.685], ["Pr", 0.5834, 0.9041, 0.8634], ["O", 0.2408, 0.8433, 0.6857], ["O", 0.5718, 0.9715, 0.8155], ["O", 0.8342, 0.7253, 0.9238], ["O", 0.8444, 0.0408, 0.6863], ["O", 0.3629, 0.7027, 0.8833], ["O", 0.179, 0.8404, 0.6369], ["O", 0.1459, 0.0975, 0.8471], ["O", 0.466, 0.1074, 0.6873], ["Pr", 0.5323, 0.7424, 0.7901], ["O", 0.3744, 0.1507, 0.9626], ["O", 0.0426, 0.8651, 0.8015], ["O", 0.9048, 0.329, 0.8893], ["O", 0.8552, 0.7663, 0.6706], ["Pr", 0.7297, 0.5159, 0.6706], ["O", 0.6013, 0.5872, 0.7658], ["Ta", 0.8613, 0.9932, 0.7697], ["Pr", 0.7267, 0.2408, 0.7944], ["Pr", 0.6891, 0.1662, 0.6656], ["O", 0.0437, 0.7254, 0.97], ["O", 0.4428, 0.4149, 0.8509], ["Pr", 0.6261, 0.4817, 0.9267], ["O", 0.6668, 0.8286, 0.9613], ["O", 0.3135, 0.1522, 0.6358], ["O", 0.2329, 0.7449, 0.8225], ["O", 0.2124, 0.3682, 0.6389], ["O", 0.1932, 0.5859, 0.6928], ["O", 0.9799, 0.5625, 0.8465], ["O", 0.624, 0.7565, 0.691], ["Pr", 0.572, 0.1296, 0.9369], ["Pr", 0.083, 0.1852, 0.6675], ["O", 0.8061, 0.6741, 0.7278], ["Ta", 0.3812, 0.926, 0.813], ["Pr", 0.4889, 0.2547, 0.725], ["O", 0.3688, 0.0891, 0.8077], ["O", 0.9577, 0.8054, 0.856]]}, "definitions": "The barrier for holes is the channel's valence edge less the insulator's, and that for electrons is the insulator's conduction edge less the channel's. By our own rule, the glass's valence edge passes over one filled level for every 20 anions, which in oxides usually puts it 0.2 to 0.7 eV under the highest, and with nitrogen can put it further. Its conduction edge passes over up to as many empty levels that are spread over fewer than ten atoms.", "run_times": ["r²SCAN and HSE06 on the channel's crystal in our DFT code (4 atoms): 11 s on 16 vCPUs (Intel Xeon).", "melt, quench and vibrations of the glass with PET-MAD, 6 runs (95 atoms): 2,023 to 2,176 s each on 4 vCPUs (AMD EPYC).", "r²SCAN relaxation of the glass in our DFT code, 6 runs (95 atoms): 211 to 457 s each on 16 vCPUs (Intel Xeon).", "levels of the glass in our DFT code, once with HSE06 and twice with dielectric-dependent PBE0, 6 runs (95 atoms): 240 to 368 s each on 16 vCPUs (AMD EPYC, Intel Xeon).", "melt and quench of the insulator on the channel with PET-MAD, 10 runs (278 atoms): 973 to 2,701 s each on 16 vCPUs (AMD EPYC).", "r²SCAN relaxation of the stack in our DFT code, 10 runs (368 atoms): 512 to 1,136 s each on 16 vCPUs (Intel Xeon)."]}